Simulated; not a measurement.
{"formula": "V3Ir2Pt", "space_group": "Imma", "property": "electric field gradients and quadrupole couplings", "method": {"name": "r²SCAN", "program": "dft", "known_error": "These runs use the DFT code's usual PAW data, as the ground state did."}, "notes": ["The gradients are for atoms at rest. Vzz is the tensor's principal value of largest size. A coupling is the size of eQVzz/h, for the isotope's tabulated quadrupole moment Q (Stone, IAEA, INDC(NDS)-0833, 2021). A site's number counts its element's sites in the structure's order.", "Spin–orbit coupling is left out, which can move the gradients at and beside Ir and Pt. In our tests it moved some heavy elements' by next to nothing, and Bi's in Bi₂Se₃ by over half.", "We haven't compared a gradient at Pt with measurement, so the known error doesn't cover it.", "The remaining notes are on the crystal's structure and ground state.", "r²SCAN can give a metal moments that are too large, or that the real one lacks, and can choose the wrong order."], "caution": "Some of these results are doubtful; see the notes after them.", "values": {"sites": {"V1": {"Vzz_1e21_V_per_m2": 1.69, "asymmetry": 0.11, "isotope": "51V", "quadrupole_coupling_size_MHz": 2.13, "highest_NQR_line_MHz": 0.455}, "V2": {"Vzz_1e21_V_per_m2": 1.55, "asymmetry": 0.01, "isotope": "51V", "quadrupole_coupling_size_MHz": 1.95, "highest_NQR_line_MHz": 0.418}, "Ir1": {"Vzz_1e21_V_per_m2": 8.5, "asymmetry": 0.04, "Vzz_axis": "along b", "isotope": "191Ir", "quadrupole_coupling_size_MHz": 168, "highest_NQR_line_MHz": 83.9}, "Ir2": {"Vzz_1e21_V_per_m2": 5.99, "asymmetry": 0.02, "Vzz_axis": "along b", "isotope": "191Ir", "quadrupole_coupling_size_MHz": 118, "highest_NQR_line_MHz": 59.1}, "Pt": {"Vzz_1e21_V_per_m2": 6.22, "asymmetry": 0.03}}}, "structure": {"cell": {"a": 3.866, "b": 7.42, "c": 11.578}, "sites": [["V", "4a", 0, 0, 0], ["V", "8h", 0, 0.0081, 0.3355], ["Ir", "4e", 0, 0.25, 0.1652], ["Ir", "4e", 0, 0.25, 0.5029], ["Pt", "4e", 0, 0.25, 0.832]], "relaxed_in": "r²SCAN", "starting_structure": "a calculated one from the Alexandria database"}, "ground_state": {"method": "r²SCAN", "program": "dft", "energy_above_hull_meV_per_atom": 32, "magnetic_order": "ferrimagnetic", "kind_of_order_is_decided_in_this_method": false}, "notes_on_the_results": {"notes": ["By Löwdin's projections in the DFT code, Ir1's d orbitals hold 7.94 electrons, and dxy + dx²−y² − (dxz + dyz)/2 − dz² is −0.01, with z along the axis of Vzz; Ir2's d orbitals hold 7.96 electrons, and dxy + dx²−y² − (dxz + dyz)/2 − dz² is −0.03, with z along the axis of Vzz. These counts move charge from anions to cations, so they compare only between sites with like neighbours, and to about 0.03 electron. A positive imbalance makes Vzz more positive, but uneven p orbitals, which aren't counted, often outweigh it.", "The gradient at Pt is what is left of large parts that cancel.", "The gradient at Ir1 and Ir2 is less sure than the known error says.", "At V1, V2 and Pt, a coarser mesh of k-points may change the gradient by up to a quarter, or by 0.04 × 10²¹ V/m² where it is small.", "The gradients are those of the magnetic state, whose order, uneven filling of the orbitals or slight distortion can give a site a gradient or an asymmetry that the structure's symmetry forbids. Where it makes a site's atoms differ, the largest is given. Vzz runs from +7.47 to +8.50 at Ir1, from +5.38 to +5.99 at Ir2, from +1.27 to +1.55 at V2 and from +5.74 to +6.22 at Pt. An NQR line leaves out the hyperfine field of that order, which would split it."]}, "run_times": {"this_property": ["r²SCAN single point with electric field gradients (12 atoms, 1,152 k-points, spin-polarised): 4.1 min on 16 vCPUs (Intel Xeon).", "r²SCAN single point with electric field gradients on a coarser k-mesh as a check (12 atoms, 540 k-points, spin-polarised): 7.1 min on 4 vCPUs (Intel Xeon).", "r²SCAN single point (12 atoms, 540 k-points, spin-polarised): 2.1 min on 16 vCPUs (AMD EPYC).", "Together these used 2.1 vCPU-hours."]}}